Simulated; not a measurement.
{"material": "Au(111) on Ca-ended CaTiO₃(010) (orthorhombic perovskite structure)", "family": "metal films on oxides and halides", "design": {"metal": "Au(111)", "substrate": "CaTiO3(010):Ca"}, "interface": "Au(111) on Ca-ended CaTiO₃(010) (orthorhombic perovskite structure)", "metal_structure": "fcc", "model": "A clean film on a clean face, at 0 K. It is strained to a common cell with at least six of its atoms to a layer, and never to a smaller one or a multiple of that, even where the two lattices match, so it usually meets the face at many different sites. The work of adhesion is the work to part them, or twice the metal's surface energy if that is less. The contact angle follows from it by the Young–Dupré equation.", "method": "r²SCAN+rVV10 with PAW at 450 eV, in the DFT code. The learned potential PET-MAD searched for the face's reconstruction and the film's placing, and DFT relaxed the lowest that it found, with the ceramic's lower half held and the film's outer layers rigid. There is no dipole correction. Each material's crystal and surface energy, and an insulator's band edges, were calculated once beforehand, and aren't among this design's timed runs.", "check_against_measurements": {"summary": "The work of adhesion was compared with published wetting, mostly read at second hand (Harding 1970, Ogino 1973, Li 1992, Gladkikh 2015, and others). Nearly all is of liquid drops, whose works were divided by 0.78, the median ratio of the liquids' measured tensions to the calculated surface energies. On 46 pairs, changes were 0.73 J/m² off, against 0.84 for predicting none, but changes of substrate alone were no better than predicting none, and Fe, Co and Ni on silica came out about 1 J/m² too low. So the least change is supported only for a change of metal. A single contact angle, fitted to all pairs, does better, at 0.60. Pairs that reacted in the laboratory were left out, though some are allowed here, such as Ti on MgO. The angle was not scored, and the height and the barrier are unchecked. Three pairs that were found later, on Y₂O₃ and BaTiO₃, were missed by 0.4 to 0.6 J/m², and leave those figures nearly as they are. Only 16 of the listed crystals were compared, so the rest are unchecked, as are films of Sb, Bi and compounds.", "properties": {"work of adhesion": {"bar": "missed, with an error in a change of 0.73 J/m² where at most 0.45 was allowed, and 73% of signs right where 80% were needed", "least_change_taken_as_resolved": "0.8 J/m²"}}, "failed": {"a work of adhesion's change between two substrates": "an error in a change of 0.68 J/m², against a bar of 0.45 and 0.60 for predicting no change"}}, "known_limit": "The work to part is the strained film's, while the metal's surface energy is the unstrained one. The contact angle, the cap on the work of adhesion and any interface energy therefore mix the two, and may be biased where the strain changes the film's area by over 5%, as it does in this cell. The size of that bias wasn't calculated.", "warnings": ["This face's ending names its highest atoms, or an ionic crystal's highest cation, which needn't make up its whole outer plane.", "There is no Hubbard U, and no spin unless the metal is a magnet, so electrons that pass to the oxide's cations are poorly described."], "work_of_adhesion_J_per_m2": 0.82, "work_to_part_J_per_m2": 0.82, "work_to_part_before_sides_relax_J_per_m2": 0.89, "work_to_part_by_PET_MAD_J_per_m2": 0.53, "given_back_as_sides_relax_J_per_m2": {"film": 0.05, "ceramic": 0.03}, "contact_angle_degrees": 110, "metal_surface_energy_J_per_m2": 1.22, "ceramic_surface_energy_mean_of_both_faces_J_per_m2": 1.47, "first_layer_above_highest_ceramic_atom_angstrom": 2.57, "first_layer_to_nearest_ceramic_atom": {"Au–Ca": {"least_angstrom": 2.96, "mean_angstrom": 3.19, "film_atoms": 15, "film_atoms_near_the_least": 11, "near_means_within_angstrom": 0.35}, "Au–O": {"least_angstrom": 2.4, "mean_angstrom": 3.04, "film_atoms": 15, "film_atoms_near_the_least": 4, "near_means_within_angstrom": 0.35}, "Au–Ti": {"least_angstrom": 4.33, "mean_angstrom": 4.73, "film_atoms": 15, "film_atoms_near_the_least": 6, "near_means_within_angstrom": 0.35}}, "in_the_top_angstrom_of_a_cell_of_the_bare_face": "2 O and 2 Ca", "area_angstrom2": 116.3, "film_principal_strains": [0.0537, 0.0109], "angle_as_laid_between_film_shortest_in_plane_bond_and_face_shortest_repeat_degrees": 14.2, "k_mesh": [3, 3, 1], "electron_barrier_with_HSE06_edges_eV": 2.01, "ceramic_HSE06_gap_on_its_mesh_eV": 3.94, "barrier_range_over_the_middle_atoms_eV": 0.32, "barrier_definition": "The bulk's HSE06 conduction edge, lined up on the electrostatic potential at the slab's middle atoms, less the slab's r²SCAN+rVV10 Fermi level. The range is the span of those atoms' line-ups. That span is between single sites of a thin, relaxed slab, and isn't the mean's error. In 173 test designs the innermost atoms alone moved the mean by at most about 0.25 eV.", "bulk_HSE06_and_r2SCAN_edges_seconds_on_16_CPUs": 83, "crystals": ["CaTiO₃ is indexed in Pnma, with a = 5.435 Å, b = 7.608 Å, c = 5.350 Å, as DFT relaxed it. It started from the Crystallography Open Database's entry 1567488, which PET-MAD relaxed first."], "structure_relaxed_by_PET_MAD": {"cell_angstrom": [[10.701, 0.0, 0.0], [0.0, 10.869, 0.0], [0.0, 0.0, 34.525]], "elements": ["Ca", "Ca", "Ca", "Ca", "Ca", "Ca", "Ca", "Ca", "O", "O", "O", "O", "O", "O", "O", "O", "O", "O", "O", "O", "O", "O", "O", "O", "Ti", "Ti", "Ti", "Ti", "Ti", "Ti", "Ti", "Ti", "O", "O", "O", "O", "O", "O", "O", "O", "Ca", "Ca", "Ca", "Ca", "Ca", "Ca", "Ca", "Ca", "O", "O", "O", "O", "O", "O", "O", "O", "O", "O", "O", "O", "O", "O", "O", "O", "Ti", "Ti", "Ti", "Ti", "Ti", "Ti", "Ti", "Ti", "O", "O", "O", "O", "O", "O", "O", "O", "Ca", "Ca", "Ca", "Ca", "Ca", "Ca", "Ca", "Ca", "O", "O", "O", "O", "O", "O", "O", "O", "O", "O", "O", "O", "O", "O", "O", "O", "Ti", "Ti", "Ti", "Ti", "Ti", "Ti", "Ti", "Ti", "O", "O", "O", "O", "O", "O", "O", "O", "Ca", "Ca", "Ca", "Ca", "Ca", "Ca", "Ca", "Ca", "O", "O", "O", "O", "O", "O", "O", "O", "O", "O", "O", "O", "O", "O", "O", "O", "Ti", "Ti", "Ti", "Ti", "Ti", "Ti", "Ti", "Ti", "O", "O", "O", "O", "O", "O", "O", "O", "Au", "Au", "Au", "Au", "Au", "Au", "Au", "Au", "Au", "Au", "Au", "Au", "Au", "Au", "Au", "Au", "Au", "Au", "Au", "Au", "Au", "Au", "Au", "Au", "Au", "Au", "Au", "Au", "Au", "Au", "Au", "Au", "Au", "Au", "Au", "Au", "Au", "Au", "Au", "Au", "Au", "Au", "Au", "Au", "Au", "Au", "Au", "Au", "Au", "Au", "Au", "Au", "Au", "Au", "Au", "Au", "Au", "Au", "Au", "Au"], "positions_angstrom": [[2.734, 10.595, 19.038], [2.707, 5.181, 19.054], [8.075, 10.62, 19.043], [8.066, 5.175, 19.042], [10.674, 7.89, 19.044], [10.642, 2.451, 19.037], [5.31, 7.877, 19.051], [5.312, 2.476, 19.048], [3.028, 8.258, 19.124], [3.044, 2.854, 19.138], [8.405, 8.282, 19.119], [8.368, 2.819, 19.127], [4.977, 5.55, 19.118], [4.998, 0.14, 19.13], [10.348, 5.55, 19.124], [10.344, 0.104, 19.136], [1.594, 6.536, 17.513], [1.597, 1.106, 17.536], [6.942, 6.544, 17.533], [6.948, 1.1, 17.505], [1.083, 9.255, 17.513], [1.082, 3.818, 17.523], [6.434, 9.258, 17.53], [6.433, 3.825, 17.519], [2.693, 8.096, 17.312], [2.687, 2.667, 17.325], [8.042, 8.103, 17.326], [8.036, 2.666, 17.314], [-0.01, 10.812, 17.317], [-0.013, 5.383, 17.318], [5.344, 10.822, 17.324], [5.331, 5.383, 17.314], [3.76, 9.772, 16.969], [3.758, 4.335, 16.95], [9.114, 9.772, 16.948], [9.107, 4.332, 16.965], [4.269, 7.055, 16.952], [4.266, 1.622, 16.962], [9.616, 7.047, 16.955], [9.623, 1.618, 16.968], [2.71, 5.653, 15.312], [2.722, 0.22, 15.319], [8.069, 5.657, 15.32], [8.06, 0.218, 15.313], [5.316, 8.372, 15.313], [5.31, 2.937, 15.316], [10.663, 8.373, 15.316], [10.666, 2.931, 15.317], [2.278, 8.047, 15.292], [2.279, 2.609, 15.297], [7.627, 8.047, 15.292], [7.628, 2.611, 15.292], [0.404, 10.77, 15.297], [0.395, 5.323, 15.292], [5.743, 10.763, 15.294], [5.753, 5.331, 15.292], [4.239, 7.012, 13.695], [4.239, 1.578, 13.695], [9.589, 7.012, 13.696], [9.589, 1.577, 13.696], [3.785, 9.73, 13.693], [3.787, 4.294, 13.696], [9.14, 9.73, 13.697], [9.135, 4.296, 13.693], [0.016, 0.021, 13.45], [0.014, 5.454, 13.449], [5.365, 0.021, 13.449], [5.367, 5.456, 13.45], [2.661, 8.172, 13.448], [2.66, 2.737, 13.449], [8.01, 8.171, 13.45], [8.01, 2.738, 13.448], [1.114, 9.284, 13.086], [1.115, 3.848, 13.086], [6.465, 9.284, 13.086], [6.464, 3.848, 13.084], [1.56, 6.566, 13.085], [1.56, 1.132, 13.084], [6.911, 6.567, 13.083], [6.911, 1.131, 13.085], [2.629, 10.641, 11.477], [2.629, 5.206, 11.477], [7.98, 10.641, 11.477], [7.98, 5.206, 11.477], [0.046, 7.923, 11.477], [0.046, 2.489, 11.477], [5.396, 7.923, 11.477], [5.396, 2.489, 11.477], [3.089, 8.255, 11.477], [3.089, 2.82, 11.477], [8.439, 8.255, 11.477], [8.439, 2.82, 11.477], [4.937, 5.537, 11.477], [4.937, 0.103, 11.477], [10.287, 5.537, 11.477], [10.287, 0.103, 11.477], [1.546, 6.61, 9.913], [1.546, 1.175, 9.913], [6.896, 6.61, 9.913], [6.896, 1.175, 9.913], [1.13, 9.327, 9.913], [1.13, 3.892, 9.913], [6.481, 9.327, 9.913], [6.481, 3.892, 9.913], [2.69, 8.082, 9.607], [2.69, 2.648, 9.607], [8.041, 8.082, 9.607], [8.041, 2.648, 9.607], [10.687, 10.8, 9.607], [10.687, 5.365, 9.607], [5.336, 10.8, 9.607], [5.336, 5.365, 9.607], [3.802, 9.744, 9.255], [3.802, 4.309, 9.255], [9.152, 9.744, 9.255], [9.152, 4.309, 9.255], [4.225, 7.027, 9.255], [4.225, 1.592, 9.255], [9.575, 7.027, 9.255], [9.575, 1.592, 9.255], [2.77, 5.608, 7.539], [2.77, 0.173, 7.539], [8.121, 5.608, 7.539], [8.121, 0.173, 7.539], [5.256, 8.325, 7.539], [5.256, 2.89, 7.539], [10.607, 8.325, 7.539], [10.607, 2.89, 7.539], [2.238, 8.073, 7.677], [2.238, 2.638, 7.677], [7.588, 8.073, 7.677], [7.588, 2.638, 7.677], [0.438, 10.79, 7.677], [0.438, 5.356, 7.677], [5.788, 10.79, 7.677], [5.788, 5.356, 7.677], [4.143, 6.86, 6.039], [4.143, 1.426, 6.039], [9.493, 6.86, 6.039], [9.493, 1.426, 6.039], [3.884, 9.578, 6.039], [3.884, 4.143, 6.039], [9.235, 9.578, 6.039], [9.235, 4.143, 6.039], [0.102, 0.08, 5.876], [0.102, 5.515, 5.876], [5.452, 0.08, 5.876], [5.452, 5.515, 5.876], [2.575, 8.232, 5.876], [2.575, 2.798, 5.876], [7.925, 8.232, 5.876], [7.925, 2.798, 5.876], [1.167, 9.316, 5.5], [1.167, 3.882, 5.5], [6.518, 9.316, 5.5], [6.518, 3.882, 5.5], [1.509, 6.599, 5.5], [1.509, 1.164, 5.5], [6.86, 6.599, 5.5], [6.86, 1.164, 5.5], [11.063, 13.364, 22.092], [8.177, 12.583, 21.972], [16.03, 11.836, 21.987], [13.142, 11.165, 22.078], [11.76, 16.244, 21.985], [8.917, 15.484, 22.077], [6.067, 14.748, 22.008], [13.9, 14.016, 21.945], [12.437, 19.136, 21.978], [9.582, 18.398, 22.051], [6.759, 17.645, 22.019], [14.619, 16.931, 22.036], [10.312, 10.443, 21.937], [7.433, 20.547, 22.032], [15.313, 19.825, 22.063], [12.703, 12.814, 24.382], [9.824, 12.066, 24.334], [6.975, 11.359, 24.339], [14.826, 10.621, 24.364], [13.408, 15.679, 24.319], [10.555, 14.997, 24.381], [7.696, 14.229, 24.358], [15.534, 13.511, 24.317], [14.094, 18.588, 24.35], [11.264, 17.876, 24.341], [8.401, 17.154, 24.369], [16.258, 16.404, 24.36], [11.947, 20.764, 24.344], [9.122, 20.073, 24.339], [6.265, 19.306, 24.37], [14.339, 12.284, 26.658], [11.485, 11.559, 26.658], [8.632, 10.834, 26.658], [5.778, 10.11, 26.658], [15.052, 15.182, 26.658], [12.199, 14.458, 26.658], [9.345, 13.733, 26.658], [6.491, 13.008, 26.658], [15.766, 18.081, 26.658], [12.912, 17.356, 26.658], [10.058, 16.632, 26.658], [7.205, 15.907, 26.658], [13.625, 20.255, 26.658], [10.772, 19.53, 26.658], [7.918, 18.805, 26.658], [11.01, 13.25, 29.025], [8.156, 12.525, 29.025], [16.003, 11.801, 29.025], [13.15, 11.076, 29.025], [11.723, 16.148, 29.025], [8.869, 15.424, 29.025], [6.016, 14.699, 29.025], [13.863, 13.975, 29.025], [12.436, 19.047, 29.025], [9.583, 18.322, 29.025], [6.729, 17.598, 29.025], [14.577, 16.873, 29.025], [10.296, 10.352, 29.025], [7.443, 20.496, 29.025], [15.29, 19.772, 29.025]]}, "structure_relaxed_by_DFT": {"cell_angstrom": [[10.701, 0.0, 0.0], [0.0, 10.869, 0.0], [0.0, 0.0, 34.525]], "elements": ["Ca", "Ca", "Ca", "Ca", "Ca", "Ca", "Ca", "Ca", "O", "O", "O", "O", "O", "O", "O", "O", "O", "O", "O", "O", "O", "O", "O", "O", "Ti", "Ti", "Ti", "Ti", "Ti", "Ti", "Ti", "Ti", "O", "O", "O", "O", "O", "O", "O", "O", "Ca", "Ca", "Ca", "Ca", "Ca", "Ca", "Ca", "Ca", "O", "O", "O", "O", "O", "O", "O", "O", "O", "O", "O", "O", "O", "O", "O", "O", "Ti", "Ti", "Ti", "Ti", "Ti", "Ti", "Ti", "Ti", "O", "O", "O", "O", "O", "O", "O", "O", "Ca", "Ca", "Ca", "Ca", "Ca", "Ca", "Ca", "Ca", "O", "O", "O", "O", "O", "O", "O", "O", "O", "O", "O", "O", "O", "O", "O", "O", "Ti", "Ti", "Ti", "Ti", "Ti", "Ti", "Ti", "Ti", "O", "O", "O", "O", "O", "O", "O", "O", "Ca", "Ca", "Ca", "Ca", "Ca", "Ca", "Ca", "Ca", "O", "O", "O", "O", "O", "O", "O", "O", "O", "O", "O", "O", "O", "O", "O", "O", "Ti", "Ti", "Ti", "Ti", "Ti", "Ti", "Ti", "Ti", "O", "O", "O", "O", "O", "O", "O", "O", "Au", "Au", "Au", "Au", "Au", "Au", "Au", "Au", "Au", "Au", "Au", "Au", "Au", "Au", "Au", "Au", "Au", "Au", "Au", "Au", "Au", "Au", "Au", "Au", "Au", "Au", "Au", "Au", "Au", "Au", "Au", "Au", "Au", "Au", "Au", "Au", "Au", "Au", "Au", "Au", "Au", "Au", "Au", "Au", "Au", "Au", "Au", "Au", "Au", "Au", "Au", "Au", "Au", "Au", "Au", "Au", "Au", "Au", "Au", "Au"], "positions_angstrom": [[2.739, 10.597, 18.935], [2.696, 5.192, 18.921], [8.071, 10.633, 18.914], [8.066, 5.178, 18.938], [10.676, 7.904, 18.919], [10.638, 2.454, 18.921], [5.303, 7.877, 18.94], [5.309, 2.505, 18.921], [3.003, 8.258, 19.089], [3.048, 2.882, 19.139], [8.41, 8.279, 19.066], [8.355, 2.785, 19.102], [4.964, 5.559, 19.075], [5.012, 0.176, 19.113], [10.357, 5.558, 19.075], [10.344, 0.072, 19.134], [1.582, 6.555, 17.442], [1.578, 1.129, 17.521], [6.931, 6.555, 17.481], [6.932, 1.118, 17.443], [1.094, 9.275, 17.459], [1.096, 3.834, 17.48], [6.44, 9.278, 17.491], [6.452, 3.847, 17.466], [2.683, 8.103, 17.227], [2.67, 2.675, 17.223], [8.037, 8.104, 17.251], [8.026, 2.668, 17.229], [0.003, 10.814, 17.213], [-0.01, 5.39, 17.238], [5.353, 10.829, 17.245], [5.338, 5.393, 17.235], [3.769, 9.778, 16.939], [3.763, 4.334, 16.91], [9.121, 9.779, 16.904], [9.114, 4.325, 16.931], [4.263, 7.062, 16.906], [4.253, 1.629, 16.931], [9.609, 7.048, 16.897], [9.616, 1.611, 16.935], [2.703, 5.664, 15.254], [2.724, 0.219, 15.259], [8.06, 5.663, 15.267], [8.046, 0.22, 15.252], [5.32, 8.382, 15.258], [5.317, 2.943, 15.26], [10.668, 8.378, 15.253], [10.664, 2.937, 15.258], [2.282, 8.068, 15.277], [2.276, 2.606, 15.306], [7.624, 8.06, 15.276], [7.635, 2.615, 15.282], [0.408, 10.783, 15.3], [0.395, 5.32, 15.274], [5.73, 10.775, 15.29], [5.746, 5.338, 15.278], [4.234, 7.014, 13.683], [4.232, 1.581, 13.686], [9.585, 7.012, 13.685], [9.586, 1.576, 13.684], [3.792, 9.732, 13.678], [3.786, 4.293, 13.688], [9.15, 9.732, 13.689], [9.136, 4.296, 13.683], [-0.0, 0.01, 13.388], [0.002, 5.444, 13.398], [5.354, 0.01, 13.392], [5.355, 5.447, 13.398], [2.674, 8.163, 13.392], [2.674, 2.727, 13.389], [8.021, 8.159, 13.402], [8.022, 2.731, 13.393], [1.113, 9.29, 13.085], [1.116, 3.844, 13.086], [6.466, 9.291, 13.085], [6.462, 3.848, 13.085], [1.561, 6.568, 13.086], [1.562, 1.134, 13.088], [6.91, 6.568, 13.082], [6.91, 1.132, 13.086], [2.629, 10.641, 11.477], [2.629, 5.206, 11.477], [7.98, 10.641, 11.477], [7.98, 5.206, 11.477], [0.046, 7.923, 11.477], [0.046, 2.489, 11.477], [5.396, 7.923, 11.477], [5.396, 2.489, 11.477], [3.089, 8.255, 11.477], [3.089, 2.82, 11.477], [8.439, 8.255, 11.477], [8.439, 2.82, 11.477], [4.937, 5.537, 11.477], [4.937, 0.103, 11.477], [10.287, 5.537, 11.477], [10.287, 0.103, 11.477], [1.546, 6.61, 9.913], [1.546, 1.175, 9.913], [6.896, 6.61, 9.913], [6.896, 1.175, 9.913], [1.13, 9.327, 9.913], [1.13, 3.892, 9.913], [6.481, 9.327, 9.913], [6.481, 3.892, 9.913], [2.69, 8.082, 9.607], [2.69, 2.648, 9.607], [8.041, 8.082, 9.607], [8.041, 2.648, 9.607], [10.687, 10.8, 9.607], [10.687, 5.365, 9.607], [5.336, 10.8, 9.607], [5.336, 5.365, 9.607], [3.802, 9.744, 9.255], [3.802, 4.309, 9.255], [9.152, 9.744, 9.255], [9.152, 4.309, 9.255], [4.225, 7.027, 9.255], [4.225, 1.592, 9.255], [9.575, 7.027, 9.255], [9.575, 1.592, 9.255], [2.77, 5.608, 7.539], [2.77, 0.173, 7.539], [8.121, 5.608, 7.539], [8.121, 0.173, 7.539], [5.256, 8.325, 7.539], [5.256, 2.89, 7.539], [10.607, 8.325, 7.539], [10.607, 2.89, 7.539], [2.238, 8.073, 7.677], [2.238, 2.638, 7.677], [7.588, 8.073, 7.677], [7.588, 2.638, 7.677], [0.438, 10.79, 7.677], [0.438, 5.356, 7.677], [5.788, 10.79, 7.677], [5.788, 5.356, 7.677], [4.143, 6.86, 6.039], [4.143, 1.426, 6.039], [9.493, 6.86, 6.039], [9.493, 1.426, 6.039], [3.884, 9.578, 6.039], [3.884, 4.143, 6.039], [9.235, 9.578, 6.039], [9.235, 4.143, 6.039], [0.102, 0.08, 5.876], [0.102, 5.515, 5.876], [5.452, 0.08, 5.876], [5.452, 5.515, 5.876], [2.575, 8.232, 5.876], [2.575, 2.798, 5.876], [7.925, 8.232, 5.876], [7.925, 2.798, 5.876], [1.167, 9.316, 5.5], [1.167, 3.882, 5.5], [6.518, 9.316, 5.5], [6.518, 3.882, 5.5], [1.509, 6.599, 5.5], [1.509, 1.164, 5.5], [6.86, 6.599, 5.5], [6.86, 1.164, 5.5], [11.07, 13.447, 21.846], [8.132, 12.675, 21.594], [16.059, 11.677, 21.6], [13.159, 11.136, 21.84], [11.743, 16.303, 21.673], [8.927, 15.532, 21.824], [6.086, 14.776, 21.718], [13.917, 13.931, 21.531], [12.494, 19.121, 21.64], [9.602, 18.455, 21.784], [6.794, 17.642, 21.74], [14.669, 16.883, 21.71], [10.342, 10.553, 21.519], [7.456, 20.52, 21.759], [15.339, 19.75, 21.797], [12.707, 12.814, 24.038], [9.805, 12.069, 23.948], [6.976, 11.4, 23.957], [14.835, 10.601, 24.026], [13.424, 15.629, 23.918], [10.564, 15.028, 24.059], [7.69, 14.228, 24.023], [15.512, 13.466, 23.889], [14.094, 18.546, 24.011], [11.284, 17.899, 23.994], [8.405, 17.181, 24.044], [16.253, 16.385, 24.03], [11.916, 20.752, 23.979], [9.136, 20.131, 23.989], [6.274, 19.302, 24.043], [14.328, 12.283, 26.26], [11.474, 11.559, 26.26], [8.62, 10.834, 26.26], [5.767, 10.109, 26.26], [15.041, 15.182, 26.26], [12.187, 14.457, 26.26], [9.334, 13.732, 26.26], [6.48, 13.008, 26.26], [15.754, 18.08, 26.26], [12.901, 17.356, 26.26], [10.047, 16.631, 26.26], [7.194, 15.906, 26.26], [13.614, 20.254, 26.26], [10.76, 19.529, 26.26], [7.907, 18.805, 26.26], [10.998, 13.249, 28.628], [8.145, 12.525, 28.628], [15.992, 11.8, 28.628], [13.138, 11.076, 28.628], [11.712, 16.148, 28.628], [8.858, 15.423, 28.628], [6.004, 14.699, 28.628], [13.852, 13.974, 28.628], [12.425, 19.046, 28.628], [9.572, 18.322, 28.628], [6.718, 17.597, 28.628], [14.565, 16.872, 28.628], [10.285, 10.351, 28.628], [7.431, 20.496, 28.628], [15.279, 19.771, 28.628]]}, "run_times": ["search of a film's placings with PET-MAD (220 atoms): 143 s on 16 vCPUs (AMD EPYC).", "r²SCAN+rVV10 relaxation of a slab (220 atoms): 2,540 s on 60 vCPUs (Intel Xeon).", "r²SCAN+rVV10 relaxation of a slab, 4 runs (60 to 160 atoms): 84 to 536 s each on 16 vCPUs (AMD EPYC, Intel Xeon).", "r²SCAN+rVV10 levels of a slab (220 atoms): 292 s on 60 vCPUs (Intel Xeon)."]}